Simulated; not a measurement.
{"formula": "KAgPd2F8", "space_group": "P2/m", "property": "orbital make-up of the electronic states", "method": {"name": "r²SCAN, with Löwdin's projections of the states", "program": "our DFT code", "known_error": "In our tests on 61 crystals, our DFT code and VASP agreed within 0.05 eV on a centre and 1 point on a share nine times in ten, but another choice of orbitals often changes a share by 10 to 60% of itself, and typically moves a centre by 0.1 eV, or by 0.3 for an early metal's d and 0.7 for a metal's p."}, "notes": ["Our DFT code projects the states on free atoms' orbitals, made orthogonal by Löwdin's method, and our own script averages over energy, so counts and shares are approximate.", "A shell's centre is the mean energy of the middle 80% of its filled states, over all its element's atoms, and its marks are the means around their 10% and 90% points. Its count includes its share of the bonds, so a formally empty shell has one too.", "What a shell has below the lowest energy that is counted, as in the 2s bands of N, O and F, is left out, so its count can be short.", "Energies are from the valence-band top, and states are counted down to −12 eV, or −17 for K 3p. A shell may have gaps between its marks, so its centre is a mean and needn't be a level. Weight in a distant band can pull a mark far out, and the centre too.", "The shares of the highest filled and the lowest empty state are means over any states that are degenerate with them. Those within 0.3 eV can differ, since a flatter band nearby can outweigh that state.", "The rest of the states lies in shells that aren't named, such as most elements' outer s, or in no orbital, as between the atoms. Most metals' empty p shells aren't projected on, so their neighbours' counts and shares take in part of that weight.", "The remaining notes are on the crystal's structure and ground state.", "r²SCAN can choose the wrong magnetic order, or give one to a crystal that really has none."], "caution": "The crystal's structure or ground state is in some doubt; see the notes after the results.", "structure": {"cell": {"a": 5.215, "b": 6.766, "c": 5.295, "beta": 91.63}, "sites": [["K", "1a", 0, 0, 0], ["Ag", "1b", 0, 0.5, 0], ["Pd", "2l", 0.5, 0.2549, 0.5], ["F", "2m", 0.3232, 0, 0.6457], ["F", "2n", 0.3143, 0.5, 0.6573], ["F", "4o", 0.253, 0.2665, 0.2207]], "relaxed_in": "r²SCAN", "starting_structure": "a calculated one from the Alexandria database"}, "values": {"filled_shells": {"K 3p": {"electrons_per_atom": 6.0, "centre_eV": -10.91, "lower_mark_eV": -11.0, "upper_mark_eV": -10.7}, "Ag 4d": {"electrons_per_atom": 9.8, "centre_eV": -1.11, "lower_mark_eV": -2.9, "upper_mark_eV": -0.3}, "Pd 4d": {"electrons_per_atom": 8.0, "centre_eV": -2.83, "lower_mark_eV": -6.0, "upper_mark_eV": -0.7}, "F 2p": {"electrons_per_atom": 5.6, "centre_eV": -3.88, "lower_mark_eV": -5.8, "upper_mark_eV": -1.7}}, "shares_within_0.3_eV_of_the_valence_band_top_percent": {"Ag 4d": 42, "F 2p": 31, "Pd 4d": 24, "the rest": 2}, "shares_within_0.3_eV_of_the_conduction_band_bottom_percent": {"Pd 4d": 54, "F 2p": 34, "Ag 4d": 3, "the rest": 10}, "shares_of_the_highest_filled_state_percent": {"Ag 4d": 41, "F 2p": 34, "Pd 4d": 23, "the rest": 2}, "shares_of_the_lowest_empty_state_percent": {"Pd 4d": 55, "F 2p": 29, "Ag 4d": 2, "the rest": 14}}, "ground_state": {"method": "r²SCAN", "program": "our DFT code", "energy_above_hull_meV_per_atom": 64, "magnetic_order": "antiferromagnetic"}, "notes_on_the_results": {"notes": ["The highest energy at which K 3p holds most of the states is −10.83 eV, and the next band begins 4.25 eV above that.", "The remaining notes are on the crystal's structure and ground state.", "Without a U, the gap in r²SCAN of a compound with moments on an open d shell can be several times too narrow."]}, "run_times": {"this_property": ["Our DFT code, r²SCAN single point with density of states (24 atoms, 80 k-points, 8×8×8 k-mesh for the density of states, spin-polarised): 72 s on 16 vCPUs (Intel Xeon)."]}}